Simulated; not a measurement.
{"material": "amorphous Si₃₇Te₃₉Se₂₄", "family": "selector and phase-change alloys", "design": {"base": "Te", "second": "Si", "second_percent": 37, "third": "Se", "third_percent": 24, "fourth": null, "fourth_percent": 0}, "nominal_atomic_percent": {"Se": 24.0, "Si": 37.0, "Te": 39.0}, "method": "One cell of this glass, which learned potentials quenched from the melt and DFT then relaxed. One cell's values scatter about the glass's. The melts were cooled under a load, which was chosen to bring six trial glasses near their measured densities. So fast a quench leaves more disorder than a real glass has, and the composition may really crystallise or unmix. VASP then calculated the cells in r²SCAN+rVV10 at one k-point, without spin. A cell counts as relaxed if no force is over 0.15 eV/Å. A learned potential proposes how the ions follow a strain or a field, and directions in which it slides are pinned. That can leave one cell's modulus a fifth too high. The moduli are Voigt's averages, an upper bound. Neighbours are counted within 0.4 Å of the sum of their covalent radii but not across four-membered rings, and their means are over the atoms. The mean bond length averages each kind of bond's median. The formation energy is from the elements' crystals and molecules, whose runs had their own cutoff and k-meshes, with no correction. The electrons' responses are plain r²SCAN's. The spectrum is of independent electrons on a finer mesh, with the empty bands raised by HSE06's shift. Tauc's line is fitted where α is 100,000 to 400,000 per cm. The index is at 1550 nm, from that spectrum alone. The index leaves out the defects' absorption, below the Tauc gap or under 0.25 eV in r²SCAN. A nearly gapless cell's index can be a fifth from the others'.", "check_against_measurements": {"summary": "Against measurements on chalcogenide films and glasses, this method's mean error, and its root-mean-square error in a change, were: density 3% low and 4% (32 cases, and 1 with no value); Young's modulus 14% low and 20% (32 cases); index 7% high and 11% (18 cases); dielectric constant κ 4% high and 24% (8 cases, and 2 with no value); Tauc gap 22% low and 29% (27 cases). Over amorphous materials of all sorts, they were 1% high and 2% for 50 bond lengths, and 1% high and 13% for 53 coordination numbers. Between like materials the Tauc gap did no better than predicting no change. There were too few cases to judge dielectric constant κ. No formation energy or thermal conductivity was compared.", "properties": {"density": {"bar": "met", "least_change_taken_as_resolved": "10%"}, "Young's modulus": {"bar": "missed, with an error in a change of 20%, against a bar of 13% and 44% for predicting no change", "least_change_taken_as_resolved": "22%"}, "refractive index": {"bar": "missed, with an error in a change of 11%, against a bar of 3.5% and 22% for predicting no change", "least_change_taken_as_resolved": "13%"}, "mean bond length": {"bar": "missed, with an error in a change of 2.7% among films, against a bar of 2% and 22% for predicting no change", "least_change_taken_as_resolved": "4%"}, "mean coordination number": {"bar": "missed, with an error in a change of 13% (15% among films), against a bar of 10% and 69% for predicting no change", "least_change_taken_as_resolved": "17%"}}, "failed": {"Tauc gap, between like materials": "an error in a change of 29%, against a bar of 9% and 24% for predicting no change"}}, "atoms_in_the_cell": {"Se": 24, "Si": 37, "Te": 39}, "density_g_per_cm3": 3.932, "youngs_modulus_gpa": 20.601, "mean_coordination": 2.78, "mean_bond_length_angstrom": 2.45, "formation_energy_ev_per_atom": -0.133, "static_dielectric_constant": 8.779, "refractive_index": 2.649, "tauc_gap_ev": 1.445, "bulk_modulus_gpa": 13.912, "shear_modulus_gpa": 8.219, "electronic_dielectric_constant": 6.909, "hse06_gap_between_levels_at_gamma_ev": 1.226, "failures": [], "structure_from_the_learned_potential": {"cubic_cell_side_angstrom": 14.959, "positions_angstrom": {"Se": [[0.516, 5.679, 10.797], [5.833, 0.366, 1.156], [8.285, 1.467, 8.503], [2.518, 7.244, 8.056], [4.827, 10.555, 12.889], [4.283, 7.007, 11.452], [11.12, 0.287, 11.743], [1.281, 7.849, 4.863], [13.967, 5.911, 7.125], [14.857, 13.668, 12.224], [8.079, 14.188, 3.853], [2.56, 12.71, 9.819], [10.248, 9.722, 14.814], [4.869, 12.321, 2.899], [9.862, 7.12, 2.296], [10.049, 10.216, 6.9], [13.058, 5.394, 3.138], [14.275, 9.289, 8.019], [11.362, 3.498, 7.079], [6.777, 5.877, 2.765], [5.346, 0.036, 8.912], [11.564, 12.903, 4.805], [12.929, 11.963, 1.4], [8.908, 10.591, 3.307]], "Si": [[14.607, 13.554, 1.07], [6.094, 2.642, 1.25], [2.866, 12.816, 1.877], [4.534, 10.467, 6.904], [12.706, 7.596, 8.071], [10.699, 10.779, 4.769], [10.002, 4.364, 5.425], [4.466, 14.187, 6.94], [7.465, 2.715, 10.26], [4.04, 9.275, 11.125], [11.818, 0.561, 1.979], [11.7, 1.267, 9.762], [2.019, 7.062, 11.878], [5.862, 14.368, 3.243], [10.141, 2.779, 8.866], [14.387, 5.963, 12.836], [0.943, 12.834, 14.136], [11.142, 8.219, 6.398], [4.511, 5.462, 3.018], [11.172, 5.001, 14.907], [1.484, 14.497, 10.757], [9.05, 7.787, 0.247], [0.509, 7.623, 7.017], [7.758, 3.816, 2.553], [11.401, 13.255, 2.529], [3.237, 7.175, 5.872], [9.23, 10.981, 11.517], [6.859, 9.557, 13.252], [2.354, 13.193, 7.553], [0.523, 0.736, 8.947], [8.65, 10.956, 13.775], [9.092, 12.678, 2.375], [3.987, 1.768, 9.592], [11.965, 6.543, 1.486], [9.988, 3.735, 1.615], [10.619, 13.486, 10.344], [11.362, 3.887, 3.54]], "Te": [[12.992, 3.913, 13.468], [1.532, 9.438, 11.046], [5.311, 3.882, 9.731], [12.956, 8.051, 12.858], [6.144, 12.358, 6.421], [6.549, 8.089, 0.288], [11.613, 7.133, 10.216], [8.142, 8.698, 11.218], [9.17, 4.566, 10.299], [6.019, 3.329, 13.764], [1.66, 10.598, 1.975], [12.433, 9.003, 4.356], [4.499, 0.794, 4.908], [7.302, 1.288, 12.351], [1.157, 14.302, 3.009], [2.171, 11.043, 6.298], [0.036, 14.075, 7.084], [8.123, 13.059, 0.055], [13.891, 2.484, 9.777], [3.224, 13.771, 14.512], [9.155, 6.676, 6.031], [9.766, 1.377, 0.767], [5.37, 10.356, 9.289], [5.274, 8.598, 5.424], [13.536, 8.297, 0.75], [11.655, 11.26, 10.958], [3.953, 4.842, 5.42], [9.442, 6.032, 13.449], [3.441, 7.465, 2.197], [1.182, 10.305, 14.216], [2.97, 1.252, 11.847], [13.558, 0.686, 0.189], [2.234, 2.297, 7.899], [1.512, 6.418, 14.23], [11.495, 14.318, 8.142], [3.783, 3.368, 1.832], [12.318, 1.644, 4.19], [8.162, 12.906, 10.287], [8.016, 2.873, 4.923]]}}, "structure_relaxed_by_dft": {"cubic_cell_side_angstrom": 14.95, "positions_angstrom": {"Se": [[0.385, 5.721, 10.648], [5.766, 0.525, 1.258], [8.243, 1.498, 8.49], [2.503, 7.191, 8.161], [4.855, 10.637, 12.854], [4.142, 7.008, 11.568], [11.172, 0.292, 11.625], [1.309, 7.88, 4.952], [13.936, 5.925, 7.062], [14.855, 13.465, 12.295], [8.214, 14.312, 3.855], [2.611, 12.705, 9.896], [10.277, 9.797, 14.754], [5.154, 12.335, 2.963], [9.906, 7.188, 2.268], [10.109, 10.299, 6.862], [13.058, 5.324, 3.015], [14.276, 9.266, 8.093], [11.292, 3.601, 7.057], [6.811, 6.054, 2.795], [5.365, 0.002, 9.031], [11.771, 12.879, 4.69], [12.769, 11.934, 1.137], [8.951, 10.686, 3.283]], "Si": [[14.606, 13.318, 0.993], [6.051, 2.797, 1.216], [3.181, 12.521, 1.862], [4.552, 10.484, 6.943], [12.667, 7.595, 8.059], [10.761, 10.813, 4.725], [9.951, 4.485, 5.396], [4.46, 14.195, 7.043], [7.397, 2.719, 10.262], [3.962, 9.286, 11.206], [11.9, 0.608, 1.976], [11.657, 1.373, 9.674], [1.878, 6.925, 11.917], [5.987, 14.467, 3.317], [10.065, 2.863, 8.835], [14.148, 5.825, 12.682], [1.038, 12.62, 14.125], [11.164, 8.273, 6.383], [4.551, 5.694, 3.054], [11.077, 5.028, 14.845], [1.438, 14.414, 10.837], [9.067, 7.876, 0.238], [0.503, 7.604, 7.085], [7.719, 3.938, 2.511], [11.441, 13.289, 2.449], [3.251, 7.218, 5.998], [9.279, 11.04, 11.471], [6.908, 9.651, 13.19], [2.352, 13.188, 7.638], [0.442, 0.643, 9.039], [8.693, 11.045, 13.723], [9.133, 12.773, 2.352], [3.961, 1.68, 9.705], [11.982, 6.548, 1.394], [9.937, 3.78, 1.574], [10.669, 13.505, 10.196], [11.278, 3.951, 3.506]], "Te": [[12.722, 3.78, 13.314], [1.372, 9.454, 11.348], [5.2, 3.847, 9.776], [12.888, 8.005, 12.844], [6.171, 12.383, 6.534], [6.57, 8.212, 0.251], [11.563, 7.06, 10.175], [8.182, 8.762, 11.174], [9.056, 4.61, 10.3], [5.876, 3.277, 13.691], [2.186, 10.17, 2.309], [12.465, 9.019, 4.349], [4.54, 0.786, 4.995], [7.23, 1.24, 12.313], [1.086, 13.232, 3.139], [2.188, 11.041, 6.362], [14.885, 13.894, 7.25], [8.139, 13.135, 0.035], [13.87, 2.53, 9.631], [3.251, 13.722, 14.581], [9.127, 6.791, 6.015], [9.913, 1.43, 0.652], [5.281, 10.352, 9.344], [5.304, 8.586, 5.493], [13.606, 8.271, 0.697], [11.694, 11.28, 10.797], [3.894, 4.905, 5.358], [9.359, 6.121, 13.419], [3.185, 7.412, 1.745], [1.423, 10.075, 14.235], [2.87, 1.213, 11.949], [13.966, 0.744, 0.513], [2.229, 2.079, 7.943], [1.292, 5.994, 14.135], [11.416, 14.465, 7.98], [3.756, 3.727, 1.707], [12.105, 1.681, 4.23], [8.212, 12.956, 10.215], [7.927, 3.028, 4.897]]}}, "run_times": ["melt and quench on a learned NEP in LAMMPS, and an anneal on PET-MAD-S 1.6, 6 runs (100 atoms): 1,126 to 1,448 s each on 4 vCPUs (AMD EPYC).", "r²SCAN+rVV10 relaxation in VASP, 6 runs (100 atoms): 1,002 to 1,678 s each on 16 vCPUs (AMD EPYC).", "r²SCAN response to a field in VASP, 3 runs (100 atoms): 1,133 to 5,865 s each on 16 vCPUs (AMD EPYC, Intel Xeon).", "r²SCAN+rVV10 force constants in VASP, 3 runs (100 atoms): 659 to 737 s each on 16 vCPUs (AMD EPYC, Intel Xeon).", "r²SCAN+rVV10 elastic constants in VASP, 6 runs (100 atoms): 641 to 1,568 s each on 16 vCPUs (AMD EPYC, Intel Xeon).", "HSE06 levels in VASP, 4 runs (100 atoms): 188 to 323 s each on 16 vCPUs (AMD EPYC).", "r²SCAN optical spectrum in VASP, 4 runs (100 atoms): 420 to 650 s each on 16 vCPUs (AMD EPYC, Intel Xeon).", "r²SCAN response to a field in VASP, with no result: 107 s on 16 vCPUs (AMD EPYC)."]}